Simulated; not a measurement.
{"material": "Al(001) on B-ended TaB₂(0001) (aluminium diboride structure)", "family": "metal films on borides", "design": {"metal": "Al(001)", "substrate": "TaB2(0001):B"}, "interface": "Al(001) on B-ended TaB₂(0001) (aluminium diboride structure)", "metal_structure": "fcc", "model": "A clean film on a clean face, at 0 K. It is strained to a common cell with at least six of its atoms to a layer, and never to a smaller one or a multiple of that, even where the two lattices match, so it usually meets the face at many different sites. The work of adhesion is the work to part them, or twice the metal's surface energy if that is less. The contact angle follows from it by the Young–Dupré equation.", "method": "r²SCAN+rVV10 with PAW at 450 eV, in the DFT code. The learned potential PET-MAD searched for the face's reconstruction and the film's placing, and DFT relaxed the lowest that it found, with the ceramic's lower half held and the film's outer layers rigid. There is no dipole correction. Each material's crystal and surface energy, and an insulator's band edges, were calculated once beforehand, and aren't among this design's timed runs.", "check_against_measurements": {"summary": "The work of adhesion was compared with published wetting, mostly read at second hand (Samsonov 1973, Passerone 2006 and 2007, and others). Nearly all is of liquid drops, whose works were divided by 0.78, the median ratio of the liquids' measured tensions to the calculated surface energies. On 18 pairs, changes were 1.21 J/m² off, against 1.36 for predicting none. All 18 were calculated to wet fully, though 13 were measured at over 90°, perhaps on oxidised faces. Each value is then twice the metal's surface energy, whatever the substrate. With one disputed pair, Cu on TiB₂, the method is no better than predicting no change. The height is unchecked. Those pairs are all on TiB₂, ZrB₂ and HfB₂, so the other borides are unchecked, as are films of Sb, Bi and compounds.", "properties": {"work of adhesion": {"bar": "missed, with an error in a change of 1.21 J/m² where at most 0.45 was allowed, and 55% of signs right where 80% were needed", "least_change_taken_as_resolved": "1.3 J/m²"}}}, "known_limit": "The work to part is the strained film's, while the metal's surface energy is the unstrained one. The contact angle, the cap on the work of adhesion and any interface energy therefore mix the two, and may be biased where the strain changes the film's area by over 5%, as it does in this cell. The size of that bias wasn't calculated.", "work_of_adhesion_J_per_m2": 2.39, "work_to_part_J_per_m2": 2.43, "work_to_part_before_sides_relax_J_per_m2": 2.51, "work_to_part_by_PET_MAD_J_per_m2": 1.84, "contact_angle_degrees": 0, "metal_surface_energy_J_per_m2": 1.2, "ceramic_surface_energy_mean_of_both_faces_J_per_m2": 2.98, "first_layer_above_highest_ceramic_atom_angstrom": 2.01, "first_layer_to_nearest_ceramic_atom": {"Al–B": {"least_angstrom": 2.16, "mean_angstrom": 2.2}, "Al–Ta": {"least_angstrom": 3.98, "mean_angstrom": 4.02}}, "area_angstrom2": 74.2, "film_principal_strains": [-0.0153, -0.0525], "angle_as_laid_between_film_shortest_in_plane_bond_and_face_shortest_repeat_degrees": 0.0, "k_mesh": [5, 2, 1], "structure_relaxed_by_PET_MAD": {"cell_angstrom": [[4.629, 2.673, 0.0], [-9.259, 10.691, 0.0], [0.0, 0.0, 27.332]], "elements": ["B", "B", "B", "B", "B", "B", "B", "B", "B", "B", "B", "B", "B", "B", "B", "B", "B", "B", "Ta", "Ta", "Ta", "Ta", "Ta", "Ta", "Ta", "Ta", "Ta", "B", "B", "B", "B", "B", "B", "B", "B", "B", "B", "B", "B", "B", "B", "B", "B", "B", "B", "Ta", "Ta", "Ta", "Ta", "Ta", "Ta", "Ta", "Ta", "Ta", "B", "B", "B", "B", "B", "B", "B", "B", "B", "B", "B", "B", "B", "B", "B", "B", "B", "B", "Ta", "Ta", "Ta", "Ta", "Ta", "Ta", "Ta", "Ta", "Ta", "Al", "Al", "Al", "Al", "Al", "Al", "Al", "Al", "Al", "Al", "Al", "Al", "Al", "Al", "Al", "Al", "Al", "Al", "Al", "Al", "Al", "Al", "Al", "Al", "Al", "Al", "Al", "Al", "Al", "Al", "Al", "Al", "Al", "Al", "Al", "Al", "Al", "Al", "Al", "Al"], "positions_angstrom": [[-6.172, 8.905, 13.704], [-4.633, 6.229, 13.741], [-3.08, 8.91, 13.647], [1.536, 6.234, 13.746], [-1.536, 6.24, 13.632], [3.083, 3.564, 13.712], [0.006, 3.567, 13.643], [-4.626, 11.581, 13.674], [1.546, 0.892, 13.668], [-4.627, 9.8, 13.702], [-3.077, 7.129, 13.743], [-6.175, 7.122, 13.649], [-1.536, 4.46, 13.75], [-0.006, 7.122, 13.637], [0.003, 1.783, 13.712], [1.538, 4.452, 13.645], [-7.715, 9.796, 13.676], [3.084, 1.782, 13.669], [-6.175, 10.695, 11.984], [-4.631, 8.022, 11.983], [-3.086, 10.69, 11.986], [-3.087, 5.347, 11.983], [-1.543, 8.019, 11.986], [-1.543, 2.672, 11.984], [-0.0, 5.347, 11.986], [0.001, -0.003, 11.985], [1.542, 2.675, 11.986], [-6.173, 8.91, 10.332], [-4.63, 6.237, 10.335], [-3.086, 8.911, 10.327], [-3.087, 3.565, 10.335], [-1.543, 6.238, 10.326], [3.086, 3.566, 10.333], [0.0, 3.565, 10.327], [-4.63, 11.584, 10.33], [1.543, 0.892, 10.329], [-4.63, 9.8, 10.332], [-3.086, 7.128, 10.335], [-6.173, 7.128, 10.327], [-1.543, 4.456, 10.335], [-0.001, 7.128, 10.326], [-0.001, 1.783, 10.333], [1.543, 4.455, 10.327], [-7.717, 9.801, 10.329], [3.086, 1.782, 10.329], [-6.172, 10.691, 8.665], [-4.629, 8.018, 8.665], [-3.086, 10.691, 8.665], [-3.086, 5.346, 8.665], [-1.543, 8.018, 8.665], [-1.543, 2.673, 8.665], [0.0, 5.346, 8.665], [0.0, 0.0, 8.665], [1.543, 2.673, 8.665], [-6.174, 8.909, 7.003], [-4.63, 6.236, 7.003], [-3.087, 8.909, 7.003], [1.542, 6.236, 7.003], [-1.544, 6.236, 7.003], [3.085, 3.563, 7.003], [-0.001, 3.563, 7.003], [-4.63, 11.582, 7.003], [1.542, 0.89, 7.003], [-4.629, 9.801, 7.002], [-3.086, 7.128, 7.002], [-6.172, 7.128, 7.002], [-1.542, 4.455, 7.002], [0.001, 7.128, 7.002], [0.001, 1.782, 7.002], [1.544, 4.455, 7.002], [-7.715, 9.801, 7.002], [3.087, 1.782, 7.002], [-6.173, 10.691, 5.5], [-4.63, 8.018, 5.5], [-3.086, 10.691, 5.5], [-3.086, 5.345, 5.5], [-1.543, 8.018, 5.5], [-1.543, 2.673, 5.5], [-0.0, 5.345, 5.5], [4.629, 2.673, 5.5], [1.543, 2.673, 5.5], [-0.956, 9.734, 15.752], [-2.358, 12.138, 15.764], [-3.758, 14.551, 15.764], [-5.15, 16.956, 15.754], [-6.536, 19.347, 15.745], [1.346, 11.056, 15.756], [-0.044, 13.467, 15.765], [-6.063, 13.216, 15.763], [-7.445, 15.63, 15.749], [-8.826, 18.028, 15.742], [-1.424, 7.864, 17.701], [-2.814, 10.272, 17.713], [-4.211, 12.683, 17.734], [-5.6, 15.094, 17.756], [-6.986, 17.493, 17.77], [0.891, 9.198, 17.768], [-0.496, 11.6, 17.75], [-1.89, 14.01, 17.729], [-3.281, 16.425, 17.708], [-4.67, 18.829, 17.7], [-0.962, 9.738, 19.837], [-2.351, 12.144, 19.837], [-3.74, 14.549, 19.837], [-5.128, 16.955, 19.837], [-6.517, 19.36, 19.837], [1.353, 11.075, 19.837], [-0.036, 13.48, 19.837], [-6.054, 13.213, 19.837], [-7.443, 15.618, 19.837], [-8.832, 18.024, 19.837], [-1.425, 7.867, 21.832], [-2.814, 10.273, 21.832], [-4.203, 12.678, 21.832], [-5.591, 15.084, 21.832], [-6.98, 17.489, 21.832], [0.89, 9.204, 21.832], [-0.499, 11.609, 21.832], [-1.888, 14.015, 21.832], [-3.277, 16.42, 21.832], [-4.666, 18.826, 21.832]]}, "structure_relaxed_by_DFT": {"cell_angstrom": [[4.629, 2.673, 0.0], [-9.259, 10.691, 0.0], [0.0, 0.0, 27.332]], "elements": ["B", "B", "B", "B", "B", "B", "B", "B", "B", "B", "B", "B", "B", "B", "B", "B", "B", "B", "Ta", "Ta", "Ta", "Ta", "Ta", "Ta", "Ta", "Ta", "Ta", "B", "B", "B", "B", "B", "B", "B", "B", "B", "B", "B", "B", "B", "B", "B", "B", "B", "B", "Ta", "Ta", "Ta", "Ta", "Ta", "Ta", "Ta", "Ta", "Ta", "B", "B", "B", "B", "B", "B", "B", "B", "B", "B", "B", "B", "B", "B", "B", "B", "B", "B", "Ta", "Ta", "Ta", "Ta", "Ta", "Ta", "Ta", "Ta", "Ta", "Al", "Al", "Al", "Al", "Al", "Al", "Al", "Al", "Al", "Al", "Al", "Al", "Al", "Al", "Al", "Al", "Al", "Al", "Al", "Al", "Al", "Al", "Al", "Al", "Al", "Al", "Al", "Al", "Al", "Al", "Al", "Al", "Al", "Al", "Al", "Al", "Al", "Al", "Al", "Al"], "positions_angstrom": [[-6.175, 8.906, 13.652], [-4.633, 6.232, 13.687], [-3.086, 8.905, 13.591], [1.536, 6.235, 13.694], [-1.544, 6.235, 13.576], [3.081, 3.564, 13.663], [-0.002, 3.565, 13.586], [-4.631, 11.58, 13.622], [1.541, 0.892, 13.614], [-4.628, 9.8, 13.653], [-3.082, 7.127, 13.69], [-6.172, 7.122, 13.596], [-1.539, 4.457, 13.696], [-0.003, 7.125, 13.582], [0.001, 1.782, 13.663], [1.539, 4.457, 13.591], [-7.715, 9.796, 13.625], [3.084, 1.784, 13.618], [-6.176, 10.694, 11.946], [-4.632, 8.021, 11.942], [-3.084, 10.688, 11.948], [-3.087, 5.345, 11.939], [-1.543, 8.017, 11.95], [-1.542, 2.669, 11.941], [-0.001, 5.346, 11.951], [0.002, -0.004, 11.945], [1.541, 2.675, 11.949], [-6.172, 8.909, 10.318], [-4.63, 6.236, 10.321], [-3.087, 8.91, 10.314], [-3.087, 3.564, 10.322], [-1.543, 6.237, 10.312], [3.086, 3.564, 10.32], [-0.0, 3.564, 10.313], [-4.63, 11.583, 10.317], [1.543, 0.891, 10.315], [-4.629, 9.799, 10.319], [-3.086, 7.126, 10.322], [-6.173, 7.126, 10.313], [-1.543, 4.454, 10.322], [-0.001, 7.126, 10.312], [-0.001, 1.781, 10.319], [1.543, 4.453, 10.313], [-7.716, 9.8, 10.316], [3.086, 1.781, 10.316], [-6.172, 10.691, 8.665], [-4.629, 8.018, 8.665], [-3.086, 10.691, 8.665], [-3.086, 5.346, 8.665], [-1.543, 8.018, 8.665], [-1.543, 2.673, 8.665], [0.0, 5.346, 8.665], [0.0, 0.0, 8.665], [1.543, 2.673, 8.665], [-6.174, 8.909, 7.003], [-4.63, 6.236, 7.003], [-3.087, 8.909, 7.003], [1.542, 6.236, 7.003], [-1.544, 6.236, 7.003], [3.085, 3.563, 7.003], [-0.001, 3.563, 7.003], [-4.63, 11.582, 7.003], [1.542, 0.89, 7.003], [-4.629, 9.801, 7.002], [-3.086, 7.128, 7.002], [-6.172, 7.128, 7.002], [-1.542, 4.455, 7.002], [0.001, 7.128, 7.002], [0.001, 1.782, 7.002], [1.544, 4.455, 7.002], [-7.715, 9.801, 7.002], [3.087, 1.782, 7.002], [-6.173, 10.691, 5.5], [-4.63, 8.018, 5.5], [-3.086, 10.691, 5.5], [-3.086, 5.345, 5.5], [-1.543, 8.018, 5.5], [-1.543, 2.673, 5.5], [-0.0, 5.345, 5.5], [4.629, 2.673, 5.5], [1.543, 2.673, 5.5], [-0.965, 9.734, 15.706], [-2.354, 12.139, 15.717], [-3.743, 14.548, 15.716], [-5.13, 16.954, 15.705], [-6.522, 19.358, 15.696], [1.35, 11.073, 15.707], [-0.04, 13.477, 15.717], [-6.059, 13.213, 15.716], [-7.446, 15.617, 15.702], [-8.835, 18.02, 15.695], [-1.427, 7.862, 17.699], [-2.814, 10.266, 17.707], [-4.203, 12.672, 17.71], [-5.592, 15.08, 17.713], [-6.982, 17.488, 17.711], [0.885, 9.203, 17.711], [-0.504, 11.611, 17.713], [-1.893, 14.018, 17.708], [-3.281, 16.424, 17.707], [-4.668, 18.826, 17.699], [-0.965, 9.737, 19.763], [-2.354, 12.142, 19.763], [-3.743, 14.548, 19.763], [-5.132, 16.953, 19.763], [-6.52, 19.359, 19.763], [1.349, 11.073, 19.763], [-0.039, 13.479, 19.763], [-6.058, 13.211, 19.763], [-7.446, 15.617, 19.763], [-8.835, 18.022, 19.763], [-1.428, 7.866, 21.757], [-2.817, 10.271, 21.757], [-4.206, 12.677, 21.757], [-5.595, 15.082, 21.757], [-6.984, 17.488, 21.757], [0.886, 9.202, 21.757], [-0.502, 11.608, 21.757], [-1.891, 14.013, 21.757], [-3.28, 16.419, 21.757], [-4.669, 18.824, 21.757]]}, "work_of_adhesion_is_capped": "The calculated work to part is larger than the metal's own work of cohesion, so the work of adhesion is the latter. The work to part is the interface's, and a margin of under about 0.1 J/m² doesn't settle which would break first.", "run_times": ["search of a film's placings with PET-MAD (121 atoms): 73 s on 16 vCPUs (AMD EPYC).", "r²SCAN+rVV10 relaxation of a slab, 5 runs (40 to 121 atoms): 33 to 98 s each on 16 vCPUs (AMD EPYC, Intel Xeon)."]}